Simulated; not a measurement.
{"formula": "BaAg5Sn2", "space_group": "Immm", "property": "optical response and colour of a metal", "method": {"name": "r²SCAN", "program": "dft", "known_error": "In our tests on 21 metals, its reflectance near 633 nm missed the measured one by 4 percentage points in the median, but by 19 to 28 in copper, TiN and AuAl₂, and in an earlier test by 38 in VN."}, "notes": ["The spectrum is that of independent particles, without local fields or spin–orbit coupling. The free electrons' damping isn't calculated, but taken as 0.1 eV. The transitions between bands are smeared by 0.1 eV, and their lifetimes, which would smooth peaks and dips, are left out.", "A reflectance is a flat surface's at normal incidence, and the colour is that of its mirror reflection in daylight. They and ε are means over polarisations. The film is free-standing and has that mean ε, and the sunlight is AM1.5G. The sphere is far smaller than the wavelength, and a value for a range is a mean over photon energy.", "r²SCAN puts the filled d bands of Ag too high, so any transitions from them begin too low, in a true metal by some tenths of an eV.", "The lowest plasmon is taken as the first energy at which ε₁ rises through zero with an ε₂ under 2, or under 5 if that zero is sharp. The strongest peak of energy loss can lie far higher. Over 8 eV ε₁ often grazes zero, so the plasmon can be many eV wide, and another zero could have counted. Its energy hasn't been tested against measurement."], "values": {"unscreened_plasma_energy_of_free_electrons_eV": 4.63, "least_unscreened_plasma_energy_over_polarisations_eV": 4.08, "polarisation_of_plasmon_and_onset": "along b", "lowest_plasmon_eV": 9.23, "interband_onset_eV": null, "reflectance_percent": {"450 nm": 45, "550 nm": 59, "633 nm": 62, "650 nm": 62}, "permittivity_at_633_nm": {"ε1": -5.4, "ε2": 15}, "interband_ε2": {"0.5 eV": 59, "0.75 eV": 26, "1 eV": 19, "1.25 eV": 20, "1.5 eV": 20, "2 eV": 15, "3 eV": 7.2, "5 eV": 6.0}, "plasmonic_quality_−ε1/ε2_at_633_nm": 0.36, "colour_CIELAB": {"L*": 81, "a*": 0, "b*": 12, "C*": 12}, "sunlight_absorbed_by_an_opaque_piece_percent": 39, "daylight_through_a_10_nm_film_percent": 34, "width_of_hyperbolic_range_eV": 0.0, "absorption_of_a_small_sphere_in_water_um2_per_um3": {"400 to 700 nm": 27, "700 to 1350 nm": 6.1}, "mean_interband_ε2_from_800_to_2500_nm": 25}, "structure": {"cell": {"a": 4.631, "b": 7.669, "c": 10.781}, "sites": [["Ba", "2a", 0, 0, 0], ["Ag", "2d", 0.5, 0, 0.5], ["Ag", "8l", 0, 0.1782, 0.3647], ["Sn", "4j", 0.5, 0, 0.249]], "relaxed_in": "r²SCAN", "starting_structure": "a calculated one from the Alexandria database"}, "ground_state": {"method": "r²SCAN", "program": "dft", "energy_above_hull_meV_per_atom": 95, "magnetic_order": "none"}, "notes_on_the_results": {"notes": ["The free electrons' plasma energy is 4.63 eV (4.8 along a, 5.0 along b and 4.1 along c). The plasmon is given for light polarised along b, where the crystal conducts best. That polarisation's ε₁ first rises through zero at 7.57 eV, but with an ε₂ of 2.2 that is too damped to count as a plasmon. With such a loss a zero counts only if its width is under a fifth of its energy, and this one's width is 4.60 eV. The lowest zero that is sharp, or has little loss, is the plasmon at 9.23 eV.", "For light polarised along b, the ε₂ of the transitions between bands is already over 1 at 0.3 eV, the lowest energy that is looked at, so no onset is given. A clear window, in which it stays under 1 just above the plasmon, is looked for only where the plasmon lies under 5 eV.", "At 633 nm, by axis, ε is −6.4 + 10i along a, −12 + 10i along b and 2.1 + 24i along c. Depending on the polarisation, it reflects 59% along a, 71% along b and 56% along c, a contrast of 16 points by the unrounded values.", "The absorption of a small sphere of it in water has no strong, clear peak between 0.5 and 5 eV, but rises to 86 μm² per μm³ by 5 eV. The sphere's plasmon needs ε₁ near −3.5 and a small ε₂.", "From 2.59 eV to 3.57 eV, ε₁ is negative for one polarisation and positive for another, and that is the widest of several such stretches. But to count as hyperbolic it has to be larger in size than ε₂ in both, and no such range is 0.05 eV wide. Within that stretch it comes nearest at 2.80 eV, where ε is 3.0 + 7.2i along a, −3.4 + 6.8i along b and −5.0 + 8.4i along c."]}, "run_times": {"this_property": ["r²SCAN single point with independent-particle optics (8 atoms, 288 k-points, 72-point k-mesh for the optics, 127 bands, k·p interpolation between the k-points): 92 s on 4 vCPUs (AMD EPYC)."]}}